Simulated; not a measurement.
{"formula": "WMoTe2Se2", "space_group": "P-6m2", "property": "point defect", "of": {"defect": "W on Mo's site"}, "method": {"name": "r²SCAN+rVV10 supercell at one k-point, searched from several starting structures in PBEsol, corrected for its size, and set against HSE06's band edges", "program": "VASP 6.6.1, with our DFT code for the band edges and the permittivity, and pydefect 0.10.1 for the correction"}, "notes": ["Charges from +2 to −2 were calculated, in a supercell of 54 atoms whose images lie 10.2 Å apart. There, at one mean-value k-point, away from Γ, VASP relaxed 15 defect structures with PBEsol, and then, with r²SCAN+rVV10, the best at each charge that the defect held. A relaxation stops, often at its first step in the second functional, once it is predicted to gain under 4 meV more in the first or 8 meV in the second, and that gain is counted. One that runs out of steps may have up to 50 meV left. The size correction (after Kumagai and Oba) uses a static permittivity of 7.5 to 18.2 by axis.", "Where W has a partly filled d or f shell, its levels are less sure, since r²SCAN misplaces such a shell.", "The remaining notes are on the crystal's structure and ground state.", "Without spin–orbit coupling, a narrow gap in r²SCAN+rVV10 of a compound of Sb, Te, Hg or Tl can be too wide as well as too narrow.", "With spin–orbit coupling a gap in r²SCAN+rVV10 is usually too narrow, so it needn't be nearer the real one than the gap without."], "caution": "Some of these results are doubtful; see the notes after them.", "structure": {"cell": {"a": 3.412, "c": 13.708}, "sites": [["W", "1a", 0, 0, 0], ["Mo", "1d", "1/3", "2/3", 0.5], ["Te", "2g", 0, 0, 0.3655], ["Se", "2h", "1/3", "2/3", 0.1187]], "relaxed_in": "r²SCAN+rVV10", "starting_structure": "a calculated one from the Alexandria database"}, "values": {"host_band_gap_eV": 1.06, "stable_charges": [0], "transition_levels": [], "formation_energy_with_fermi_level_at_valence_band_top_eV": {"+2": 0.61, "+1": 0.31, "0": 0.1}, "formation_energy_with_fermi_level_in_mid_gap_eV": 0.1, "growth_for_these_energies": {"favours_the_defect": "most", "chemical_potentials_from_elements_at_0_K_eV": {"W": 0.0, "Mo": -0.57}, "in_equilibrium_with": ["the phases into which the crystal would decompose, in its place", "solid MoTe₂ from the Materials Project", "solid WTe₂ from the Materials Project"]}, "opposite_growth": {"chemical_potentials_from_elements_at_0_K_eV": {"W": -0.48, "Mo": -0.92}, "in_equilibrium_with": ["the phases into which the crystal would decompose, in its place", "solid WSe₂ from the Materials Project", "solid W₂MoSe₆ from our own calculations"], "adds_to_formation_energy_eV": 0.14}}, "ground_state": {"method": "r²SCAN+rVV10", "program": "our DFT code", "energy_above_hull_meV_per_atom": 35, "magnetic_order": "none"}, "notes_on_the_results": {"notes": ["Aligned by the mean electrostatic potential, HSE06's valence-band top lies 0.18 eV below r²SCAN+rVV10's, and its conduction-band bottom 0.11 eV above r²SCAN+rVV10's, whose gap is 0.76 eV with the supercell's settings. These values leave out spin–orbit coupling, which narrows the ground state's gap by 0.13 eV. Unless it is said below, a deep level stays put while those edges move, so its depth changes by that edge's shift.", "The defect is neutral at every Fermi level, with no level in the gap. No positive state was found to be stable in the gap (though the crossing (+1/0) lies only 0.21 eV inside the valence band).", "At a charge of 0, it has 6 Te at 2.70 Å, where Mo had 6 Te at 2.70 Å.", "These energies put the crystal 35 meV per atom above its competing phases of other formulas, so it is taken as level with them, which narrows the chemical potentials' range or fixes them.", "At a charge of +2 and +1, where it isn't stable, the last carriers may be the band's own, which only so small a cell holds near the defect. Each charge's spin was chosen at a k-point that splits degenerate levels, and in PBEsol unless another came close there, so a higher one may be the true one. An electron that might trap itself beside it wasn't sought. Only the nearest neighbours are listed, so longer bonds may be left out."], "on_the_method": {"known_error": "This sort of defect wasn't checked systematically, but donors' levels deeper than 0.1 eV were 0.4 eV from measured ones on average, and anion vacancies' 0.6 eV; formation energies were 0.5 eV off for Schottky and Frenkel pairs, nearly all in halides, and a like calculation of neutral oxygen vacancies was 0.8 eV off."}}, "run_times": {"this_property": ["Our DFT code, r²SCAN single point, 2 runs (6 atoms): 8 s (98 k-points) and 11 s (363 k-points) on 4 vCPUs (AMD EPYC).", "Our DFT code, r²SCAN single point with band energies, 2 runs (6 atoms, 243 k-points): 10 s (bands at 18 k-points) and 21 s (bands at 98 k-points) on 4 vCPUs (AMD EPYC).", "Our DFT code, HSE06 single point with band energies (6 atoms, 128 k-points, bands at 3 k-points): 1.7 min on 16 vCPUs (Intel Xeon).", "Our DFT code, HSE06 single point (6 atoms, 128 k-points): 29 s on 16 vCPUs (AMD EPYC).", "Our DFT code, r²SCAN single point with band energies (6 atoms, 243 k-points, bands at 4 k-points): 10 s on 4 vCPUs (Intel Xeon).", "Our DFT code, r²SCAN DFPT Γ-point phonons, permittivity and Born charges with their ground state (6 atoms, 363 k-points, further k-points of its own for the field's response): 38 s on 16 vCPUs (AMD EPYC).", "pydefect, finite-size charge corrections, 14 runs: 2 to 3 s each on 4 vCPUs (AMD EPYC), summing to 35 s.", "Its runs, timed or not, include those on the perfect crystal, and any on an element, but not those behind its hull of competing phases."]}}